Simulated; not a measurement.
{"formula": "CsRbSb2Se4", "space_group": "C2", "property": "refractive index and optical absorption", "method": {"name": "r²SCAN+rVV10 by independent particles, moved to HSE06's gap, without excitons, local fields, phonons or spin–orbit coupling", "program": "dft", "known_error": "In our tests on 54 crystals with direct gaps over 1.2 eV, it missed the refractive index measured below the gap by 3% on average, while Abbe numbers were about a quarter too high, and absorption near the edge was often only half the measured."}, "notes": ["If p, d or f levels of Sb form a band edge, spin–orbit coupling mixes them, which can brighten a weak or forbidden transition, though not one that parity forbids, and can shrink the spread between polarisations.", "The onsets share the error of HSE06's gap. In our tests on 150 semiconductors to which it gave 1 to 4 eV, HSE06 missed the measured gap by 0.3 eV on average, and was up to about 1 eV too narrow in ionic ones.", "Coordinates of k are in the reciprocal axes of the conventional cell.", "The remaining notes are on the crystal's structure and ground state.", "The gap in r²SCAN+rVV10 is typically 20 to 30% too narrow, by our tests."], "caution": "Some of these results are doubtful; see the notes after them.", "structure": {"cell": {"a": 9.409, "b": 10.281, "c": 7.181, "beta": 119.63}, "sites": [["Cs", "2a", 0, 0, 0], ["Rb", "2b", 0, 0.3079, 0.5], ["Sb", "2a", 0, 0.5711, 0], ["Sb", "2b", 0, 0.7372, 0.5], ["Se", "4c", 0.2002, 0.5855, 0.4597], ["Se", "4c", 0.2017, 0.7224, 0.9622]], "relaxed_in": "r²SCAN+rVV10", "starting_structure": "a calculated one from the Open Quantum Materials Database"}, "values": {"refractive_index_at_long_wavelengths": 2.44, "electronic_permittivity": 5.94, "refractive_index_at_589_nm": 2.78, "refractive_index_at_589_nm_by_polarisation": {"along b": 2.25, "at 15° from a": 2.6, "at 15° from c": 3.37}, "birefringence_at_long_wavelengths": 0.71, "birefringence_at_589_nm": 1.119, "abbe_number": null, "onset_of_direct_absorption_at_1_per_μm_eV": 2.26, "onset_above_band_gap_eV": 0.1, "onset_of_direct_absorption_at_10_per_μm_eV": 2.71, "direct_absorption_at_589_nm_per_μm": 0, "efficiency_of_an_ideal_solar_cell_0.5_μm_thick_by_direct_absorption_percent": 16.2}, "ground_state": {"method": "r²SCAN+rVV10", "program": "dft", "energy_above_hull_meV_per_atom": 35, "magnetic_order": "none"}, "notes_on_the_results": {"notes": ["Every transition is moved up by 0.49 eV, which makes the least direct gap 2.20 eV, as in HSE06. The band gap in HSE06 is 2.15 eV, and without phonons nothing is absorbed between the two.", "The transition across r²SCAN+rVV10's least direct gap, at a point near k = (0.02, 1, −0.15), is weak: its Kane energy 2|p|²/m is 0.23 eV, as a mean over polarisations. The first transition at that point whose mean Kane energy is 1 eV or more lies 0.42 eV higher.", "Some polarisation reaches 1 per μm at 2.21 eV, and at 2.53 eV all of them do, a spread of 0.33 eV. The first polarisation lies at 26° from c and the last at 55° from a, 89° apart.", "Up to 9 eV, the mean ε₂, smoothed by 0.1 eV, has peaks of 8.6 at 3.4 eV, 8.3 at 4.6 eV and 7.4 at 5.8 eV.", "The mean index rises by 0.4489 from 656 to 486 nm, for an Abbe number of 4.0, which doesn't count, since the crystal absorbs at or near those wavelengths.", "Sunlight (AM1.5G) offers 11.5 mA/cm² above the band gap of 2.15 eV, of which a film 500 nm thick on a mirror, with no reflection at its front, absorbs 9.5. With only the radiative loss of a perfect absorber with that gap, a film's efficiency would be 16.2%.", "Spin–orbit coupling, which is left out, narrows the least direct gap by 0.08 eV, and may move the onsets by as much."]}, "run_times": {"this_property": ["HSE06 single point with band energies (8 atoms, 36 k-points, bands at 6 k-points): 53 s on 16 vCPUs (Intel Xeon).", "r²SCAN+rVV10 single point with independent-particle optics (8 atoms, 60 k-points, 108 bands, k·p interpolation between the k-points): 1.8 min on 4 vCPUs (Intel Xeon).", "r²SCAN+rVV10 single point with independent-particle optics (8 atoms, 60 k-points, 1 k-point for the optics, 18 empty bands): 68 s on 4 vCPUs (Intel Xeon).", "Together these used 26 vCPU-minutes."]}}